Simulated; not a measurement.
{"formula": "Ba2C", "space_group": "P4/mmm", "property": "Bader charges", "method": {"name": "r²SCAN, with Bader's analysis of the density", "program": "our DFT code", "known_error": "In our tests on over 100 crystals, our DFT code's and VASP's mean charges of an element differed by 0.01 e in the median, and by about 0.3 e at most, in perchlorates, where our DFT code's match a calculation with all the electrons."}, "notes": ["Sites are numbered by element in the order of the structure's list, and are given only where an element's atoms differ by 0.05 e or more.", "A Bader charge is not an oxidation state: in a salt it's usually smaller, and in an alloy it also counts how the atoms share the space.", "Our own script averages the atoms' charges, and gives any maximum of the density on a bond between two like atoms of a non-metal or metalloid to those atoms."], "caution": "Some of these results are doubtful; see the notes after them.", "structure": {"cell": {"a": 4.315, "c": 14.132}, "sites": [["Ba", "1a", 0, 0, 0], ["Ba", "1b", 0, 0, 0.5], ["Ba", "2h", 0.5, 0.5, 0.2447], ["C", "2h", 0.5, 0.5, 0.045]], "relaxed_in": "r²SCAN", "starting_structure": "a calculated one from the Open Quantum Materials Database"}, "values": {"mean_charges_e": null}, "ground_state": {"method": "r²SCAN", "program": "our DFT code", "energy_above_hull_meV_per_atom": 39, "magnetic_order": "ferromagnetic", "kind_of_order_is_decided_in_this_method": false}, "notes_on_the_results": {"notes": ["A run for this analysis departs from the ground state's: the energy differs by over 25 meV per atom and a moment differs by 0.50 μB. So one of the two isn't converged, or they are in different states. For that reason its figures, which follow, don't count as the crystal's values.", "Bader charges, in e, as each element's mean: Ba +0.49 and C −0.94.", "The density has maxima away from the nuclei, whose 0.03 electrons per formula unit belong to no atom.", "Where an element's atoms differ, their charges by site are: Ba1 +1.30, Ba2 −0.05 and Ba3 +0.35.", "The atoms' regions have mean volumes, in Å³, of: Ba 54.6 and C 21.4.", "The remaining notes are on the crystal's structure and ground state.", "DFT often gives a metal weak moments that the real one lacks, so this one's may not be real."]}, "run_times": {"this_property": ["Our DFT code, r²SCAN single point with Bader charges, 2 runs (6 atoms, 324 k-points, spin-polarised): 97 s to 2.3 min each on 4 vCPUs (Intel Xeon)."]}}